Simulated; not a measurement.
{"formula": "Sc4Co2In5", "space_group": "P2/m", "property": "magnetocrystalline anisotropy and orbital moments", "method": {"name": "r²SCAN with spin–orbit coupling, in the projected form, by second variation, summed by tetrahedra", "program": "dft", "known_error": "On 20 ferromagnetic metals in our tests, given their measured structures and orders, it had the measured easy direction for 16 and the anisotropy constant within a factor of two for 10, but another order can reverse its sign. r²SCAN has no unique form for spins that can tilt. On 60 random magnets with small cells, in the DFT code but with smearing, older PAW data and coarser k-meshes, the spin–orbit part in its multicollinear form, which we trust less, differed from the projected form's by a median of 21%, and had the other sign for 6. In the projected form, second variation came within 10% of self-consistent runs for 56 of the 58 of those that had both."}, "notes": ["The anisotropy is for 0 K, and includes the dipolar energy. We haven't tested the orbital moments against measurements.", "An element's sites are numbered as they come in the structure.", "The remaining notes are on the crystal's structure and ground state.", "r²SCAN can give a metal moments that are too large, or that the real one lacks, and can choose the wrong order."], "structure": {"cell": {"a": 7.456, "b": 3.318, "c": 9.117, "beta": 95.31}, "sites": [["Sc", "2m", 0.2912, 0, 0.5641], ["Sc", "2m", 0.316, 0, 0.1621], ["Co", "2n", 0.4298, 0.5, 0.3744], ["In", "1b", 0, 0.5, 0], ["In", "2n", 0.0458, 0.5, 0.3329], ["In", "2n", 0.3459, 0.5, 0.8587]], "relaxed_in": "r²SCAN", "starting_structure": "a calculated one, made by putting other elements into a structure from the Materials Project or the Crystallography Open Database and relaxing it with the learned potential PET-OMat"}, "values": {"anisotropy_constant_MJ_per_m3": 0.038, "anisotropy_energy_meV_per_magnetic_atom": 0.027, "easy_axis": "[1 0 −0.06]", "hard_axis": "b", "direction_is_clear_of_the_k_point_error": true, "spin_magnetisation_T": 0.05, "orbital_moments_μB": {"spins along [1 0 −0.06]": {"Sc1": -0.008, "Sc2": -0.008, "Co": 0.055}, "spins along [0.20 0 1]": {"Sc1": -0.009, "Sc2": -0.007, "Co": 0.059}}}, "ground_state": {"method": "r²SCAN", "program": "dft", "energy_above_hull_meV_per_atom": 0, "magnetic_order": "ferromagnetic"}, "notes_on_the_results": {"notes": ["Spin–orbit coupling is added to the collinear state by second variation. In r²SCAN the spin moments within atomic spheres are Sc1 −0.21, Sc2 −0.16, Co 1.29 μB.", "The easiest direction is [1 0 −0.06]. Spins along [0.20 0 1] cost 0.0267 meV per magnetic atom more, and along b, the hardest, 0.0535. The barrier between the first two is K = 0.0381 MJ/m³, to within about 0.0117 from the k-points and how they are summed.", "In meV per magnetic atom, the energy along [0.20 0 1] less that along [1 0 −0.06] is made of +0.0380 from spin–orbit coupling in second variation with smearing, −0.0064 from removing the smearing and −0.0050 from the dipolar fields between the atoms (without a sample's shape). Half the change in each element's spin–orbit energy is Sc +0.0060, Co +0.0050, In +0.0259. That splits what two elements cause together equally between them, and would add up to the first part if second order were exact.", "Orbital moments are means over a site's atoms, projected on orthogonalised (Löwdin) atomic orbitals, in second variation, and positive where parallel to the atom's spin.", "The anisotropy field 2|K|/M would be 1.87 T and the hardness 4.28, but no field, magnetic hardness or energy product is given as a value where μ₀M is under 0.2 T.", "The dipolar part is summed over the spin density of the run without spin–orbit coupling. It leaves out each atom's field on itself, taking an atom to be all the points that lie nearest to it. With touching spheres as the atoms, it would be −0.0046 meV per magnetic atom, in place of −0.0050.", "In its projected form, r²SCAN sees the spin density only along the direction that is being tested, so a tilt of the spins away from that direction has no exchange field.", "The finest k-mesh has 1,440 points. The directions' energies are summed on it by tetrahedra, which have no smearing but converge more slowly with the k-mesh. The density, the spin and orbital moments and the elements' shares have a Gaussian smearing of 0.1 eV. The PAW data and the cutoff, of 561 eV, are the defaults of the DFT code."]}, "run_times": {"this_property": ["r²SCAN single point (11 atoms, 180 k-points, spin-polarised): 28 s on 8 vCPUs (Intel Xeon).", "NumPy and SciPy, dipolar sum over the spin density: 5 s on 8 vCPUs (Intel Xeon).", "r²SCAN single point with force-theorem magnetic anisotropy, continued from the converged state (11 atoms, 180 k-points, 1,440-point k-mesh for the non-self-consistent bands, spin-polarised): 4.0 min on 8 vCPUs (Intel Xeon).", "Together these used 36 vCPU-minutes."]}}